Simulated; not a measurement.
{"formula": "SrNpN3", "space_group": "C2/m", "property": "effective masses", "method": {"name": "r²SCAN without spin–orbit coupling or phonons, as the bare bands' conductivity masses, averaged over each edge's carriers at 300 K", "program": "The DFT code and BoltzTraP2 26.3.1"}, "notes": ["A carrier's mass is the harmonic mean over directions.", "The distance to the next band is the least at one k-point, among the states within 0.1 eV of the edge.", "A density-of-states mass gives the effective density of states at 300 K, and can lie under the conductivity mass where a band isn't parabolic.", "Values are capped at 50 mₑ. A heavier mass is only rough, and the interpolation's noise can make it far too light.", "In reality an actinide's 5f bands are much changed by spin–orbit coupling and by correlation, which are left out, so the figures for any edge that is made of them are only a rough guide.", "Coordinates of k are in the reciprocal axes of the conventional cell.", "The remaining notes are on the crystal's structure and ground state.", "The ground state's two gaps alone don't show whether spin–orbit coupling has inverted the bands.", "With spin–orbit coupling a gap in r²SCAN is usually too narrow, unless the bands are inverted, so it needn't be nearer the real one than the gap without."], "caution": "Some of these results are doubtful; see the notes after them.", "values": {"electron_mass_mₑ": "over 50", "electron_masses_by_direction_mₑ": {"at 26° from [101]": "over 50", "along b": "over 50", "at 9° from [10−1]": "over 50"}, "electron_density_of_states_mass_mₑ": 21, "effective_density_of_conduction_states_at_300_K_per_cm3": 2.4e+21, "conduction_bottom_at": "Γ", "distance_to_the_next_conduction_band_eV": 0.15, "hole_mass_mₑ": 0.4, "hole_masses_by_direction_mₑ": {"along c": 0.26, "along b": 0.27, "normal to the bc plane": "over 50"}, "hole_density_of_states_mass_mₑ": 1.2, "effective_density_of_valence_states_at_300_K_per_cm3": 3.3e+19, "valence_top_at": "Γ", "distance_to_the_next_valence_band_eV": 0.31}, "structure": {"cell": {"a": 10.182, "b": 5.916, "c": 5.962, "beta": 124.17}, "sites": [["Sr", "4i", 0.2479, 0, 0.7425], ["Np", "2a", 0, 0, 0], ["Np", "2d", 0, 0.5, 0.5], ["N", "4i", 0.219, 0, 0.1649], ["N", "8j", 0.0292, 0.2645, 0.2956]], "relaxed_in": "r²SCAN", "starting_structure": "a calculated one from the Alexandria database"}, "ground_state": {"method": "r²SCAN", "program": "dft", "energy_above_hull_meV_per_atom": 22, "magnetic_order": "none"}, "notes_on_the_results": {"notes": ["Electrons, whose edge lies at Γ: 76 mₑ at 26° from [101], 83 along b and 140 at 9° from [10−1], with a harmonic mean of 93. Their density-of-states mass, with all bands and valleys, is 20.7 mₑ. At the edge's own wavevector, the next band lies 0.17 eV higher. Among the states within 0.1 eV of the edge, that vertical distance falls to about 0.15 eV.", "Holes, whose edge lies at Γ: 0.26 mₑ along c, 0.27 along b and 71 normal to the bc plane, with a harmonic mean of 0.40. Their density-of-states mass, with all bands and valleys, is 1.20 mₑ. At the edge's own wavevector, the next band lies 0.38 eV lower. Among the states within 0.1 eV of the edge, that vertical distance falls to about 0.31 eV.", "With spin–orbit coupling the conduction bottom is at a point near k = (0.42, 0, −0.01), so the electrons' masses may differ from these.", "The gap of these bands, 0.38 eV, is well under HSE06's with spin–orbit coupling, 0.70, so a light band's mass is probably too light.", "The remaining notes are on the crystal's structure and ground state.", "In r²SCAN, a gap as narrow as this crystal's is often half the real one, or less."], "on_the_method": {"known_error": "We have no test on bands as narrow as its electrons', whose masses depend strongly on the functional, and whose real carriers often hop as small polarons."}}, "run_times": {"this_property": ["r²SCAN single point with band energies (10 atoms, 144 k-points, bands at 100 k-points): 18 s on 4 vCPUs (AMD EPYC).", "r²SCAN single point with band energies, 4 runs (10 atoms, 144 k-points): from 9 s (bands at 258 k-points) to 16 s (bands at 320 k-points) on 16 vCPUs (AMD EPYC), summing to 48 s.", "BoltzTraP2, band interpolation and Boltzmann transport (10 atoms, 8 bands, 527 irreducible k-points): 9 s on 4 vCPUs (AMD EPYC).", "Together these used 15 vCPU-minutes."]}}